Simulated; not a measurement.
{"formula": "Sr2NbN3", "space_group": "C2/c", "property": "point defect", "of": {"defect": "interstitial H"}, "method": {"name": "r²SCAN supercell at one k-point, searched from several starting structures in PBEsol, corrected for its size, and set against HSE06's band edges", "program": "VASP 6.6.1, with our DFT code for the band edges and the permittivity, and pydefect 0.10.1 for the correction", "known_error": "Hydrogen's levels were 0.07 eV from measured ones on average in eight semiconductors, though in wide gaps it came out deep where a shallow state is also seen; formation energies were 0.5 eV off for Schottky and Frenkel pairs, nearly all in halides, and a like calculation of neutral oxygen vacancies was 0.8 eV off."}, "notes": ["Charges from +1 to −1 were calculated, in a supercell of 72 atoms whose images lie 10.6 Å apart. There, at one mean-value k-point, away from Γ, VASP relaxed eleven defect structures with PBEsol, and then, with r²SCAN, the best at each charge that the defect held. A relaxation stops, often at its first step in the second functional, once it is predicted to gain under 4 meV more in the first or 8 meV in the second, and that gain is counted. One that runs out of steps may have up to 50 meV left. The size correction (after Kumagai and Oba) uses a static permittivity of 13.2 to 16.3 by axis.", "Only its likeliest places were calculated, so a lower one may have been missed. Only the nearest neighbours are listed, so longer bonds may be left out. HSE06 often makes so wide a gap too narrow, by a few tenths of an eV or, in the widest, by over 2 eV, so levels may lie further from one edge or both than is given, and one just inside the true gap may be missed. The edges' error also passes into the formation energies of charged states, and of those with a shallow or localised carrier.", "The remaining notes are on the crystal's structure and ground state.", "The gap in r²SCAN is typically 20 to 30% too narrow, by our tests."], "caution": "The crystal's structure or ground state is in some doubt; see the notes after the results.", "structure": {"cell": {"a": 6.022, "b": 11.237, "c": 12.567, "beta": 92.53}, "sites": [["Sr", "8f", 0.2301, 0.1157, 0.4227], ["Sr", "8f", 0.2414, 0.2017, 0.8578], ["Nb", "8f", 0.2333, 0.4987, 0.3368], ["N", "4e", 0, 0.5874, 0.25], ["N", "4e", 0, 0.998, 0.25], ["N", "8f", 0.1669, 0.338, 0.3749], ["N", "8f", 0.2097, 0.0929, 0.0406]], "relaxed_in": "r²SCAN", "starting_structure": "a calculated one from the Materials Project"}, "values": {"host_band_gap_eV": 3.36, "stable_charges": [1, -1], "transition_levels": [{"charges": "+1/-1", "above_valence_band_eV": 2.26, "below_conduction_band_eV": 1.1}], "formation_energy_with_fermi_level_at_valence_band_top_eV": {"+1": -1.15, "-1": 3.36}, "formation_energy_with_fermi_level_in_mid_gap_eV": 0.53, "growth_for_these_energies": {"favours_the_defect": "most", "chemical_potentials_from_elements_at_0_K_eV": {"H": -0.71}, "in_equilibrium_with": ["H₂ gas at 1000 K and 1 bar"]}}, "ground_state": {"method": "r²SCAN", "program": "our DFT code", "energy_above_hull_meV_per_atom": 0, "magnetic_order": "none"}, "notes_on_the_results": {"notes": ["Aligned by the mean electrostatic potential, HSE06's valence-band top lies 0.47 eV below r²SCAN's, and its conduction-band bottom 0.20 eV above r²SCAN's, whose gap is 2.68 eV with the supercell's settings. Unless it is said below, a deep level stays put while those edges move, so its depth changes by that edge's shift.", "The level (+1/−1) takes more than one electron at once (negative U), and there the charge 0 lies 0.33 eV higher with its electron self-trapped (and its self-interaction taken out).", "At a charge of +1, it has 1 N at 1.02 Å. At a charge of −1, it has 2 Nb at 1.91 to 2.24 Å, 2 Sr at 2.15 to 2.31 Å and 1 N at 2.31 Å.", "The following capture's numbers are only for information, and aren't settled, since one of its two states is never stable. At a charge of 0 the defect can capture a hole from the valence-band top, which frees 2.59 eV. The atoms then move, by 3.1 amu^½ Å in mass-weighted distance, and give 0.65 eV to phonons, so the emission peaks at 1.94 eV. Of that relaxation, 0.17 eV is the correction for the cell's size, mostly for the ions' polarisation beyond it. The motion and its forces are only those within the cell. By the forces that set off that motion, the phonons' mean energy is 58 meV, and so the Huang–Rhys factor is 11. That makes the band 0.46 eV wide at half its height in the cold, and 0.51 eV at 300 K. The two states' parabolas cross 1.5 eV up, which is the classical barrier to capture without light. Any error in HSE06's gap passes into these energies. This capture is at the level (+1/0), 2.59 eV above the valence-band top and 0.77 eV below the conduction-band bottom. That isn't among the levels above, since the state at a charge of 0 misses being stable by 0.33 eV where it comes nearest. In that state the electron traps itself. 45% of its orbital is on one Nb, with 7% on another Nb and 6% on one N nearby. The first Nb's 4 bonds to N, of 1.86 to 2.04 Å, lengthen by between 0.01 and 0.06 Å.", "With the Fermi level at the valence-band top, the formation energy is 1.44 eV at a charge of 0. By these runs that charge is never stable.", "H₂ is taken as no richer than at 1000 K and 1 bar, and all else is at 0 K. With the Fermi level less than 1.15 eV above the valence-band top its energy is below zero, so it would form until it had pushed the Fermi level back.", "The remaining notes are on the crystal's structure and ground state.", "Learned potentials relaxed some other structures of this formula and put them higher, and DFT didn't calculate them, so one may still be lower."]}, "run_times": {"this_property": ["Our DFT code, r²SCAN single point (24 atoms, 24 k-points): 12 s on 4 vCPUs (AMD EPYC).", "Our DFT code, HSE06 single point with band energies (24 atoms, 24 k-points, bands at 6 k-points): 3.8 min on 16 vCPUs (AMD EPYC).", "Our DFT code, r²SCAN single point with band energies (24 atoms, 50 k-points, bands at 4 k-points): 10 s on 16 vCPUs (AMD EPYC).", "Our DFT code, r²SCAN DFPT Γ-point phonons, permittivity and Born charges with their ground state (24 atoms, 40 k-points, further k-points of its own for the field's response): 2.0 min on 16 vCPUs (AMD EPYC).", "pydefect, finite-size charge corrections, 17 runs: 2 to 5 s each on 4 vCPUs (AMD EPYC), summing to 50 s.", "Its runs, timed or not, include those on the perfect crystal, and any on an element, but not those behind its hull of competing phases."]}}